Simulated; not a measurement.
{"formula": "Bi2CuF12", "space_group": "P-1", "property": "magnetic ground state among collinear orders", "method": {"name": "r²SCAN+U+rVV10 (U = 3 eV on Cu)", "program": "dft", "known_error": "It can choose the wrong order, or give one to a crystal that really has none, and on three antiferromagnets of divalent Cu in our tests, r²SCAN with a U made the strongest coupling 1.3 to 1.9 times the measured one. Its competing phases and elements may have used one too. Put on one zero, their energies agreed within 0.13 meV per atom in nine of ten, but about one magnetic run in fifty ended in another state."}, "notes": ["The moments are spins alone, and a site's is that within a sphere whose radius is about 0.4 of its atom's shortest bond.", "A label such as F1 counts that element's sites, in the structure's order.", "The values with spin–orbit coupling rest on a further run, with no atom moved and the spins started along c. All the others leave it out.", "In our tests on five chlorides and bromides, the gap in r²SCAN with a U was up to 1.5 eV too narrow. We have tested no fluoride, whose gap may be several eV too narrow.", "Where Cu is beyond divalent, the gap and the moments can be false: r²SCAN with a U gave both to LaCuO₃, whose films are paramagnetic metals (Wang et al., arXiv:2504.07369, 2025)."], "caution": "Some of these results are doubtful; see the notes after them.", "structure": {"cell": {"a": 4.961, "b": 5.4, "c": 8.631, "alpha": 74.76, "beta": 89.17, "gamma": 63.81}, "sites": [["Bi", "2i", 0.22, 0.5183, 0.7249], ["Cu", "1a", 0, 0, 0], ["F", "2i", 0.1911, 0.243, 0.9422], ["F", "2i", 0.1843, 0.2489, 0.6201], ["F", "2i", 0.2182, 0.2468, 0.2815], ["F", "2i", 0.266, 0.7427, 0.875], ["F", "2i", 0.3024, 0.7584, 0.5354], ["F", "2i", 0.3323, 0.735, 0.2042]], "relaxed_in": "r²SCAN+U+rVV10 (U = 3 eV on Cu)", "starting_structure": "a guess, made by putting other elements into another crystal's structure, and relaxing or resizing it with learned potentials"}, "values": {"magnetic_order": "antiferromagnetic", "kind_of_order_is_decided_in_this_method": true, "net_moment_μB_per_formula_unit": 0.0, "site_moments_μB": {"Cu": [0.83, -0.83], "F1": [0.04, -0.04]}, "with_spin_orbit": {"sizes_of_spin_moments_μB": {"Cu": 0.82}}, "without_it_on_the_same_k_points": {"sizes_of_spin_moments_μB": {"Cu": 0.83}}, "list_of_orders": [{"order": "the ground state's order (spins opposed in none of the Cu–Cu pairs at 4.96 Å, all at 5.40 Å and all at 8.63 Å)", "energy_meV_per_magnetic_atom": -1.1}, {"order": "spins opposed in none of the Cu–Cu pairs at 4.96 Å, all at 5.40 Å and none at 8.63 Å", "energy_meV_per_magnetic_atom": -1.1}, {"order": "spins opposed in all of the Cu–Cu pairs at 4.96 Å, all at 5.40 Å and none at 8.63 Å", "energy_meV_per_magnetic_atom": -0.8}, {"order": "spins opposed in all of the Cu–Cu pairs at 4.96 Å, all at 5.40 Å and all at 8.63 Å", "energy_meV_per_magnetic_atom": -0.8}, {"order": "parallel spins", "energy_meV_per_magnetic_atom": 0}]}, "ground_state": {"method": "r²SCAN+U+rVV10", "program": "dft", "energy_above_hull_meV_per_atom": 0}, "notes_on_the_results": {"notes": ["By their coarse meshes of k-points, the list's energies can be several meV off.", "Spins are parallel out to 4.96 Å, and opposed in all of the Cu–Cu pairs at 5.40 Å and in all at 5.49 Å. The spins form alternating (011) layers, 4.7 Å apart.", "This is the lowest state found from nine collinear starts. The list's distances and energies, per Cu, are from rougher runs with fewer k-points, on the structure relaxed from parallel spins. With the full k-points, and relaxed only where that promised a gain, this state lies 1.1 meV per Cu below parallel spins. Relaxing this order promised next to no gain, so its structure is the one to which the parallel start relaxed. The list leaves out further states, from 0.0 up.", "The electrons with a U may settle in several states, and this is the lowest that a search found in this cell."]}}